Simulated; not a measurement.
{"formula": "Mg2Ir2Sn", "space_group": "Immm", "property": "Mössbauer parameters", "of": {"nucleus": "119Sn"}, "method": {"name": "r²SCAN", "program": "dft", "known_error": "In our tests its isomer shifts missed 27 measured ones by 0.12 mm/s on average, and its splittings were typically a quarter off, and too large for tin(II)."}, "notes": ["The parameters are for atoms at rest. Velocities are for the γ ray of 23.87 keV. The splitting has the sign of eQVzz, for the excited level's tabulated quadrupole moment Q of −132 mb (Stone, IAEA, INDC(NDS)-0833, 2021).", "The isomer shift is against CaSnO₃ or SnO₂, from the density at the nucleus by a straight line that is fitted to the measured shifts of 27 sites. How well it ranks similar crystals hasn't been tested.", "Spin–orbit coupling is left out, which can move the gradients at and beside Ir and Sn. In our tests it moved some heavy elements' by next to nothing, and Bi's in Bi₂Se₃ by over half."], "values": {"sites": {"Sn": {"isomer_shift_mm_per_s": 1.72, "quadrupole_splitting_mm_per_s": -3.27, "Vzz_1e21_V_per_m2": 37.5, "asymmetry": 0.56, "Vzz_axis": "along c"}}}, "structure": {"cell": {"a": 4.181, "b": 5.683, "c": 7.645}, "sites": [["Mg", "4i", 0, 0, 0.3027], ["Ir", "4g", 0, 0.2785, 0], ["Sn", "2b", 0, 0.5, 0.5]], "relaxed_in": "r²SCAN", "starting_structure": "a calculated one from the Alexandria database"}, "ground_state": {"method": "r²SCAN", "program": "dft", "energy_above_hull_meV_per_atom": 65, "magnetic_order": "none"}, "notes_on_the_results": {"notes": ["By Löwdin's projections, Sn's valence shell holds 1.54 s and 3.09 p electrons, of which the p orbital along the axis of Vzz holds 0.88 electrons, and the two across it 1.11 each on average. These counts move charge from anions to cations, so they compare only between sites with like neighbours, and to about 0.03 electron. In our tests such counts followed large changes of a gradient, but not always those of about 10%. In a few test crystals an s electron was worth about +3.6 mm/s of shift, and a p electron −0.4."]}, "run_times": {"this_property": ["r²SCAN single point with electric field gradients (5 atoms, 4,800 k-points): 13 s on 16 vCPUs (AMD EPYC).", "r²SCAN single point with electric field gradients (5 atoms, 2,025 k-points): 24 s on 4 vCPUs (AMD EPYC).", "r²SCAN single point (5 atoms, 1,152 k-points): 22 s on 4 vCPUs (AMD EPYC).", "Together these used 6.5 vCPU-minutes."]}}